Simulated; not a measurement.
{"formula": "LiNiPdF6", "space_group": "P4_2nm", "property": "orbital make-up of the electronic states", "method": {"name": "r²SCAN+U (U = 2.4 eV on Ni), with Löwdin's projections of the states", "program": "our DFT code", "known_error": "In our tests on eleven compounds of Cr to Ni, VASP's U, which acts on other orbitals than our DFT code's, gave the d states 1 to 9 points more of the valence edge, in one made the lowest empty state another band's, and moved the d states' centre up by up to 0.4 eV and the anion's p down by up to 0.6 in the five where those were compared, while another choice of orbitals often changes a share by 10 to 60% of itself."}, "notes": ["Our DFT code projects the states on free atoms' orbitals, made orthogonal by Löwdin's method, and our own script averages over energy, so counts and shares are approximate.", "A shell's centre is the mean energy of the middle 80% of its filled states, over all its element's atoms, and its marks are the means around their 10% and 90% points. Its count includes its share of the bonds, so a formally empty shell has one too.", "What a shell has below the lowest energy that is counted, as in the 2s bands of N, O and F, is left out, so its count can be short.", "Energies are from the valence-band top, and states are counted down to −12 eV. A shell may have gaps between its marks, so its centre is a mean and needn't be a level. Weight in a distant band can pull a mark far out, and the centre too.", "The U lowers the filled states of the shell that it acts on and raises the empty ones, so these figures depend on its size.", "The shares of the highest filled and the lowest empty state are means over any states that are degenerate with them. Those within 0.3 eV can differ, since a flatter band nearby can outweigh that state.", "The rest of the states lies in shells that aren't named, such as most elements' outer s, or in no orbital, as between the atoms. Most metals' empty p shells aren't projected on, so their neighbours' counts and shares take in part of that weight.", "The remaining notes are on the crystal's structure and ground state.", "r²SCAN+U can choose the wrong magnetic order, or give one to a crystal that really has none."], "caution": "The crystal's structure or ground state is in some doubt; see the notes after the results.", "structure": {"cell": {"a": 4.635, "c": 9.433}, "sites": [["Li", "2a", 0, 0, 0], ["Ni", "2a", 0, 0, 0.3357], ["Pd", "2a", 0, 0, 0.6695], ["F", "4c", 0.1975, 0.1975, 0.4981], ["F", "4c", 0.1999, 0.1999, 0.8381], ["F", "4c", 0.1983, 0.1983, 0.1704]], "relaxed_in": "r²SCAN+U (U = 2.4 eV on Ni)", "starting_structure": "a calculated one from the Alexandria database"}, "values": {"filled_shells": {"Ni 3d": {"electrons_per_atom": 8.1, "centre_eV": -2.59, "lower_mark_eV": -5.6, "upper_mark_eV": -1.2}, "Pd 4d": {"electrons_per_atom": 7.9, "centre_eV": -2.97, "lower_mark_eV": -6.3, "upper_mark_eV": -0.8}, "F 2p": {"electrons_per_atom": 5.6, "centre_eV": -3.99, "lower_mark_eV": -6.1, "upper_mark_eV": -1.7}}, "shares_within_0.3_eV_of_the_valence_band_top_percent": {"Pd 4d": 48, "F 2p": 44, "Ni 3d": 4, "the rest": 4}, "shares_within_0.3_eV_of_the_conduction_band_bottom_percent": {"Pd 4d": 54, "F 2p": 39, "Ni 3d": 2, "the rest": 5}, "shares_of_the_highest_filled_state_percent": {"Pd 4d": 47, "F 2p": 46, "Ni 3d": 3, "the rest": 4}, "shares_of_the_lowest_empty_state_percent": {"Pd 4d": 57, "F 2p": 36, "Ni 3d": 1, "the rest": 6}}, "ground_state": {"method": "r²SCAN+U", "program": "our DFT code", "energy_above_hull_meV_per_atom": 23, "magnetic_order": "antiferromagnetic"}, "notes_on_the_results": {"notes": ["The remaining notes are on the crystal's structure and ground state.", "In its magnetic order, a distortion strains the crystal by up to 1.8% and shifts atoms by up to 0.10 Å, which is averaged out in the structure that is given.", "The crystal has moments on Pd, which has no U, and in our tests on such compounds the gap in r²SCAN+U was typically a third of HSE06's."]}, "run_times": {"this_property": ["Our DFT code, r²SCAN+U single point with density of states (36 atoms, 84 k-points, 504-point k-mesh for the density of states, spin-polarised): 5.8 min on 16 vCPUs (Intel Xeon)."]}}